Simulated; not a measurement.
{"formula": "Cs3Cr2Br9", "space_group": "P6_3/mmc", "property": "electric field gradients and quadrupole couplings", "method": {"name": "r²SCAN+U+rVV10 (U = 1 eV on Cr)", "program": "dft", "known_error": "In our tests on 74 crystals, none a known magnet or with a U, 83 quadrupole couplings lay typically 10% from the measured ones, but small ones can be far off, and in four salts with nearly degenerate d orbitals Fe's Mössbauer splittings were mostly 1.6 to 3 times too large."}, "notes": ["The gradients are for atoms at rest. Vzz is the tensor's principal value of largest size. A coupling is the size of eQVzz/h, for the isotope's tabulated quadrupole moment Q (Stone, IAEA, INDC(NDS)-0833, 2021). A site's number counts its element's sites in the structure's order.", "The gradients are those of the magnetic state, whose order, uneven filling of the orbitals or slight distortion can give a site a gradient or an asymmetry that the structure's symmetry forbids. Where it makes a site's atoms differ, the largest is given. An NQR line leaves out the hyperfine field of that order, which would split it.", "The remaining notes are on the crystal's structure and ground state.", "In our tests on five chlorides and bromides, the gap in r²SCAN with a U was up to 1.5 eV too narrow.", "r²SCAN+U+rVV10 can choose the wrong magnetic order, or give one to a crystal that really has none."], "structure": {"cell": {"a": 7.481, "c": 18.653}, "sites": [["Cs", "2b", 0, 0, 0.25], ["Cs", "4f", "1/3", "2/3", 0.076], ["Cr", "4f", "1/3", "2/3", 0.6605], ["Br", "6h", 0.5124, 0.0248, 0.25], ["Br", "12k", 0.174, 0.348, 0.5895]], "relaxed_in": "r²SCAN+U+rVV10 (U = 1 eV on Cr)", "starting_structure": "a measured one from the Crystallography Open Database"}, "values": {"sites": {"Cs1": {"Vzz_1e21_V_per_m2": -2.32, "asymmetry": 0.0, "isotope": "133Cs", "quadrupole_coupling_size_MHz": 0.192, "highest_NQR_line_MHz": 0.041}, "Cs2": {"Vzz_1e21_V_per_m2": 3.85, "asymmetry": 0.0, "isotope": "133Cs", "quadrupole_coupling_size_MHz": 0.319, "highest_NQR_line_MHz": 0.068}, "Cr": {"Vzz_1e21_V_per_m2": -0.133, "asymmetry": 0.1, "isotope": "53Cr", "quadrupole_coupling_size_MHz": 0.483, "highest_NQR_line_MHz": 0.242}, "Br1": {"Vzz_1e21_V_per_m2": -22.3, "asymmetry": 0.24, "Vzz_axis": "at right angles to c", "isotope": "79Br", "quadrupole_coupling_size_MHz": 166, "highest_NQR_line_MHz": 84.0}, "Br2": {"Vzz_1e21_V_per_m2": 28.1, "asymmetry": 0.01, "Vzz_axis": "towards a neighbouring Cr", "isotope": "79Br", "quadrupole_coupling_size_MHz": 210, "highest_NQR_line_MHz": 105}}}, "ground_state": {"method": "r²SCAN+U+rVV10", "program": "dft", "energy_above_hull_meV_per_atom": 0, "magnetic_order": "antiferromagnetic"}, "notes_on_the_results": {"notes": ["By Löwdin's projections, Br1's p orbital along the axis of Vzz holds 1.88 electrons, and the two across it 1.74 each on average; Br2's p orbital along the axis of Vzz holds 1.64 electrons, and the two across it 1.86 each on average. These counts move charge from anions to cations, so they compare only between sites with like neighbours, and to about 0.03 electron. In our tests such counts followed large changes of a gradient, but not always those of about 10%."]}, "run_times": {"this_property": ["r²SCAN+U+rVV10 single point with electric field gradients (56 atoms, 36 k-points, spin-polarised): 3.3 min on 16 vCPUs (AMD EPYC).", "r²SCAN+U+rVV10 single point (56 atoms, 36 k-points, spin-polarised): 8.1 min on 16 vCPUs (AMD EPYC).", "Together these used 3.0 vCPU-hours."]}}